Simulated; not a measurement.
{"formula": "Sr2LaIrO6", "space_group": "R-3", "property": "magnetic ordering temperature, exchange couplings and magnons", "method": {"name": "r²SCAN linear response, with a classical Monte Carlo", "program": "The DFT code and UppASD 6.0.2"}, "notes": ["These values belong to the calculated collinear order, which may well not be the real one, and another order would have others.", "The spins are turned slightly, with all the electrons free to relax, and the energy is mapped on E = −Σ J e·e over pairs of unit vectors, so a positive J favours parallel spins.", "The Curie–Weiss temperature is much rougher than an ordering temperature, and can have the wrong sign where couplings compete.", "A coupling's neighbours are the number of such pairs that an atom of its first site has, on average.", "The values leave out spin–orbit coupling.", "The remaining notes are on the crystal's structure and ground state.", "Without a U, r²SCAN can turn an insulating oxide or halide with moments into a metal.", "The magnetic orders were compared without spin–orbit coupling, which is strong on Ir, and can change which is lowest.", "r²SCAN can give a metal moments that are too large, or that the real one lacks, and can choose the wrong order."], "caution": "Some of these results are doubtful; see the notes after them.", "values": {"curie_temperature_K": 113, "mean_field_temperature_K": 144, "curie_weiss_temperature_K": 144, "model_keeps_the_order": true, "magnon_bandwidth_meV": 52, "spin_wave_stiffness_meV_Å2": 202, "exchange_stiffness_pJ_per_m": 1.1, "mean_spins_with_what_they_induce_μB": {"Ir": 2.0}, "chief_couplings": [{"pair": "Ir–Ir", "distance_Å": 5.83, "neighbours": 6, "J_meV": 3.89}, {"pair": "Ir–Ir", "distance_Å": 6.06, "neighbours": 6, "J_meV": 2.14}, {"pair": "Ir–Ir", "distance_Å": 8.4, "neighbours": 6, "J_meV": 0.58}, {"pair": "Ir–Ir", "distance_Å": 9.95, "neighbours": 6, "J_meV": -0.13}]}, "structure": {"cell": {"a": 6.058, "c": 13.977}, "sites": [["Sr", "6c", 0, 0, 0.2637], ["La", "3a", 0, 0, 0], ["Ir", "3b", 0, 0, 0.5], ["O", "18f", 0.0402, 0.4351, 0.2467]], "relaxed_in": "r²SCAN", "starting_structure": "a calculated one, made by putting other elements into a structure from the Materials Project or the Crystallography Open Database and relaxing it with the learned potential PET-OMat"}, "ground_state": {"method": "r²SCAN", "program": "dft", "energy_above_hull_meV_per_atom": 40, "magnetic_order": "ferromagnetic"}, "notes_on_the_results": {"notes": ["An oxide or a halide without a gap is often a false metal, whose couplings can be far from the real crystal's.", "In this calculation it is a metal. The moment on O (0.12 μB) counts as induced, and not as a spin. Induced moments are by Hirshfeld's partitioning.", "All of one atom's couplings add up to: Ir +37.2 meV. The model fades them out between 12 and 24 Å, and each sum is of the faded ones, though the chief couplings are given whole.", "In the model this order is stable against every small turn, so no spiral, canting or other order lies lower.", "The magnons are from linear spin-wave theory without anisotropy. The higher magnons would be broadened by the electrons' spin flips.", "The response is on a k-mesh of 640 points, with a smearing of 0.1 eV.", "A metal's distant couplings converge slowly. In our test on 142 metals of up to 16 atoms, by the force theorem, a k-mesh 1.5 times as fine, with the couplings faded out by 36 Å, changed the mean-field temperature by a median 1%. It changed those stiffnesses and magnon speeds that we would give as values by a median 3%, and one in ten by over 14%, and it reversed the order's stability against small turns in 9 of the metals.", "The remaining notes are on the crystal's structure and ground state.", "Another structure of this formula, one built by analogy with a form of Sr₂CeIrO₆, in space group P2_1/c, lies 6 meV per atom below the crystal.", "The Ir ions lie on a symmetry axis and, by a rough count from the net moment, may have their d level partly filled. Uniform strains that split it led to no clearly lower state, but no run started from a Jahn–Teller distortion that alternates from ion to ion. So r²SCAN could have missed a gap that needs such a distortion, or an order of the orbitals or charges.", "By the formula's charges, its Ir has four 5d electrons, and in an octahedron spin–orbit coupling usually leaves such an ion with no moment (J = 0). So the real crystal may well have no moments on Ir, and no order of them. In our tests K₂OsBr₆ and Ba₂YIrO₆ kept their moments even with the coupling, though both are really non-magnetic (Warzanowski et al., doi:10.1103/PhysRevB.108.125120, 2023; and Hammerath et al., arXiv:1707.06027, 2017)."]}, "run_times": {"this_property": ["r²SCAN single point (10 atoms, 98 k-points, spin-polarised, light settings): 11 s on 4 vCPUs (AMD EPYC).", "r²SCAN single point with exchange couplings (10 atoms, 640 k-points, spin-polarised): 6.9 min on 8 vCPUs (Intel Xeon).", "UppASD, classical Heisenberg Monte Carlo temperature scan with the model's ground state and spin waves (1 spin and 190 couplings per cell, supercells of some thousands of spins): 2.8 min on 2 vCPUs (Intel Xeon).", "Together these used 61 vCPU-minutes."]}}